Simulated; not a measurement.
{"formula": "Bi7Ta3O18", "space_group": "C2/m", "property": "electric field gradients and quadrupole couplings", "method": {"name": "r²SCAN", "program": "dft", "known_error": "In our tests on 74 crystals, 83 quadrupole couplings of various elements lay typically 10% from the measured ones, and within 25% four times in five, though small ones can be far off."}, "notes": ["The gradients are for atoms at rest. Vzz is the tensor's principal value of largest size. A coupling is the size of eQVzz/h, for the isotope's tabulated quadrupole moment Q (Stone, IAEA, INDC(NDS)-0833, 2021, and for Bi arXiv:2503.19488). A site's number counts its element's sites in the structure's order. The gradients are calculated with harder PAW data than usual, which can change the gradients at elements other than Bi by about a tenth.", "Spin–orbit coupling is left out, which can move the gradients at and beside Bi and Ta. In our tests it moved some heavy elements' by next to nothing, and Bi's in Bi₂Se₃ by over half.", "The remaining notes are on the crystal's structure and ground state.", "With spin–orbit coupling a gap in r²SCAN is usually too narrow, so it needn't be nearer the real one than the gap without."], "caution": "The crystal's structure or ground state is in some doubt; see the notes after the results.", "structure": {"cell": {"a": 32.291, "b": 7.612, "c": 6.66, "beta": 93.68}, "sites": [["Bi", "4i", 0.0514, 0, 0.1482], ["Bi", "4i", 0.1467, 0, 0.819], ["Bi", "4i", 0.2482, 0, 0.5235], ["Bi", "4i", 0.3387, 0, 0.1872], ["Bi", "4i", 0.4441, 0, 0.9039], ["Bi", "8j", 0.1454, 0.2477, 0.3386], ["Ta", "4e", 0.25, 0.25, 0], ["Ta", "8j", 0.0562, 0.2498, 0.6155], ["O", "4h", 0, 0.2228, 0.5], ["O", "4i", 0.0686, 0, 0.5549], ["O", "4i", 0.1159, 0, 0.164], ["O", "4i", 0.1689, 0, 0.5077], ["O", "4i", 0.2652, 0, 0.9595], ["O", "4i", 0.3169, 0, 0.5115], ["O", "4i", 0.3811, 0, 0.929], ["O", "4i", 0.4516, 0, 0.3316], ["O", "8j", 0.0515, 0.198, 0.8924], ["O", "8j", 0.0719, 0.2888, 0.3142], ["O", "8j", 0.1191, 0.2903, 0.642], ["O", "8j", 0.1902, 0.2038, 0.9209], ["O", "8j", 0.2396, 0.2011, 0.2851]], "relaxed_in": "r²SCAN", "starting_structure": "a calculated one from the Materials Project"}, "values": {"sites": {"Bi1": {"Vzz_1e21_V_per_m2": -69.4, "asymmetry": 0.1, "Vzz_axis": "at 12° to its shortest bond (to O)", "isotope": "209Bi", "quadrupole_coupling_size_MHz": 709, "highest_NQR_line_MHz": 118}, "Bi2": {"Vzz_1e21_V_per_m2": -28.4, "asymmetry": 0.11, "Vzz_axis": "along a", "isotope": "209Bi", "quadrupole_coupling_size_MHz": 289, "highest_NQR_line_MHz": 48.2}, "Bi3": {"Vzz_1e21_V_per_m2": -24.2, "asymmetry": 0.2, "Vzz_axis": "at 53° to its shortest bond (to O)", "isotope": "209Bi", "quadrupole_coupling_size_MHz": 246, "highest_NQR_line_MHz": 40.9}, "Bi4": {"Vzz_1e21_V_per_m2": -18.4, "asymmetry": 0.32, "Vzz_axis": "towards a neighbouring O", "isotope": "209Bi", "quadrupole_coupling_size_MHz": 188, "highest_NQR_line_MHz": 31.0}, "Bi5": {"Vzz_1e21_V_per_m2": -78.0, "asymmetry": 0.06, "Vzz_axis": "at 18° to its shortest bond (to O)", "isotope": "209Bi", "quadrupole_coupling_size_MHz": 796, "highest_NQR_line_MHz": 133}, "Bi6": {"Vzz_1e21_V_per_m2": -15.0, "asymmetry": 0.68, "Vzz_axis": "at 28° to its shortest bond (to O)", "isotope": "209Bi", "quadrupole_coupling_size_MHz": 153, "highest_NQR_line_MHz": 24.6}, "Ta1": {"Vzz_1e21_V_per_m2": -7.03, "asymmetry": 0.41, "isotope": "181Ta", "quadrupole_coupling_size_MHz": 539, "highest_NQR_line_MHz": 113}, "Ta2": {"Vzz_1e21_V_per_m2": 8.89, "asymmetry": 0.66, "isotope": "181Ta", "quadrupole_coupling_size_MHz": 681, "highest_NQR_line_MHz": 139}, "O1": {"Vzz_1e21_V_per_m2": 2.45, "asymmetry": 0.24, "isotope": "17O", "quadrupole_coupling_size_MHz": 1.52, "highest_NQR_line_MHz": 0.45}, "O2": {"Vzz_1e21_V_per_m2": -1.54, "asymmetry": 0.44, "isotope": "17O", "quadrupole_coupling_size_MHz": 0.955, "highest_NQR_line_MHz": 0.276}, "O3": {"Vzz_1e21_V_per_m2": 6.21, "asymmetry": 0.4, "isotope": "17O", "quadrupole_coupling_size_MHz": 3.85, "highest_NQR_line_MHz": 1.12}, "O4": {"Vzz_1e21_V_per_m2": -3.59, "asymmetry": 0.24, "isotope": "17O", "quadrupole_coupling_size_MHz": 2.22, "highest_NQR_line_MHz": 0.659}, "O5": {"Vzz_1e21_V_per_m2": -1.72, "asymmetry": 0.25, "isotope": "17O", "quadrupole_coupling_size_MHz": 1.06, "highest_NQR_line_MHz": 0.315}, "O6": {"Vzz_1e21_V_per_m2": 2.58, "asymmetry": 0.0, "isotope": "17O", "quadrupole_coupling_size_MHz": 1.59, "highest_NQR_line_MHz": 0.478}, "O7": {"Vzz_1e21_V_per_m2": 7.19, "asymmetry": 0.54, "isotope": "17O", "quadrupole_coupling_size_MHz": 4.45, "highest_NQR_line_MHz": 1.27}, "O8": {"Vzz_1e21_V_per_m2": -1.21, "asymmetry": 0.33, "isotope": "17O", "quadrupole_coupling_size_MHz": 0.749, "highest_NQR_line_MHz": 0.22}, "O9": {"Vzz_1e21_V_per_m2": 2.58, "asymmetry": 0.21, "isotope": "17O", "quadrupole_coupling_size_MHz": 1.6, "highest_NQR_line_MHz": 0.475}, "O10": {"Vzz_1e21_V_per_m2": 3.49, "asymmetry": 0.43, "isotope": "17O", "quadrupole_coupling_size_MHz": 2.16, "highest_NQR_line_MHz": 0.626}, "O11": {"Vzz_1e21_V_per_m2": -4.0, "asymmetry": 0.59, "isotope": "17O", "quadrupole_coupling_size_MHz": 2.48, "highest_NQR_line_MHz": 0.702}, "O12": {"Vzz_1e21_V_per_m2": 4.7, "asymmetry": 0.56, "isotope": "17O", "quadrupole_coupling_size_MHz": 2.91, "highest_NQR_line_MHz": 0.828}, "O13": {"Vzz_1e21_V_per_m2": 4.11, "asymmetry": 0.29, "isotope": "17O", "quadrupole_coupling_size_MHz": 2.54, "highest_NQR_line_MHz": 0.751}}}, "ground_state": {"method": "r²SCAN", "program": "dft", "energy_above_hull_meV_per_atom": 4, "magnetic_order": "none"}, "notes_on_the_results": {"notes": ["By Löwdin's projections, Bi1's p orbital along the axis of Vzz holds 0.66 electrons, and the two across it 0.50 each on average; Bi2's p orbital along the axis of Vzz holds 0.60 electrons, and the two across it 0.52 each on average; Bi5's p orbital along the axis of Vzz holds 0.71 electrons, and the two across it 0.50 each on average. These counts move charge from anions to cations, so they compare only between sites with like neighbours, and to about 0.03 electron. They can explain a change of tens of percent in a gradient, but no smaller one.", "The remaining notes are on the crystal's structure and ground state.", "The ground state's band edges weren't searched for again with spin–orbit coupling, so its gap with that may be too wide.", "Without spin–orbit coupling, a wide gap in r²SCAN of an oxide of Bi is typically within about 10% of the measured edge of absorption."]}, "run_times": {"this_property": ["r²SCAN single point with electric field gradients (56 atoms, 48 k-points, 800 eV cutoff): 92 s on 16 vCPUs (AMD EPYC).", "r²SCAN single point (56 atoms, 48 k-points): 36 s on 16 vCPUs (AMD EPYC).", "Together these used 34 vCPU-minutes."]}}